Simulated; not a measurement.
{"formula": "LaCu3Al2", "space_group": "Cmcm", "property": "plasma frequency and Fermi velocity", "method": {"name": "r²SCAN", "program": "The DFT code and BoltzTraP2 26.3.1", "known_error": "In our tests on 28 metals, its plasma frequencies missed the measured ones by 13% in the median and were mostly too high, most of all in the magnets Fe and FeSn, at 1.7 and 2.6 times the measured."}, "notes": ["BoltzTraP2 interpolated the bands from 434 irreducible k-points. The sums over the Fermi surface are at 300 K, without spin–orbit coupling. The plasma frequency is Drude's, unscreened. All electrons are taken to have one mean free path λ, which isn't calculated. Correlations that make electrons heavier are left out."], "values": {"plasma_frequency_eV": 3.51, "rms_fermi_velocity_1e5_m_per_s": 4.36, "resistivity_times_mean_free_path_1e-16_ohm_m2": 18.6, "lowest_plasma_frequency_eV": 3.38, "highest_plasma_frequency_eV": 3.62, "resistivity_times_mean_free_path_along_best_axis_1e-16_ohm_m2": 17.1, "resistivity_times_mean_free_path_along_worst_axis_1e-16_ohm_m2": 20.6}, "structure": {"cell": {"a": 9.904, "b": 8.076, "c": 5.217}, "sites": [["La", "4c", 0, 0.1887, 0.25], ["Cu", "4c", 0, 0.5728, 0.25], ["Cu", "8g", 0.1866, 0.776, 0.25], ["Al", "8e", 0.2926, 0, 0]], "relaxed_in": "r²SCAN", "starting_structure": "a calculated one from the Alexandria database"}, "ground_state": {"method": "r²SCAN", "program": "dft", "energy_above_hull_meV_per_atom": 19, "magnetic_order": "none"}, "notes_on_the_results": {"notes": ["The plasma frequency is 3.62 eV along a, 3.51 along b and 3.38 along c, with a root mean square of 3.51. On their own k-mesh, these sums have 0.43 states per eV and atom at the Fermi level.", "The resistivity times λ is 17.1 × 10⁻¹⁶ Ω m² along a, 18.6 along b and 20.6 along c, with a harmonic mean of 18.6.", "The remaining notes are on the crystal's structure and ground state.", "The crystal lies 19 meV per atom above another structure of this formula, one from the Materials Project in space group Cmmm."]}, "run_times": {"this_property": ["r²SCAN single point with band energies, 5 runs (12 atoms, 200 k-points): from 6 s (bands at 185 k-points) to 33 s (bands at 434 k-points) on 16 vCPUs, summing to 1.7 min.", "BoltzTraP2, band interpolation and Boltzmann transport, 3 runs (12 atoms, 6 bands): from 3 s (75 irreducible k-points) to 4 s (434 irreducible k-points) on 4 vCPUs (AMD EPYC), summing to 10 s.", "Together these used 28 vCPU-minutes."]}}